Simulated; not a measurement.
{"formula": "CoRh3Pt2", "space_group": "C2/m", "property": "altermagnetism and spin splitting", "method": {"name": "r²SCAN", "program": "dft", "known_error": "Its classing of a given order agreed with a second analysis for all 137 antiferromagnets in our tests, so it is as sure as the calculated order and structure."}, "notes": ["These values belong to the calculated collinear order, which may well not be the real one, and another order would have others.", "The values leave out spin–orbit coupling.", "The remaining notes are on the crystal's structure and ground state.", "r²SCAN puts the magnetic metals Cr, Fe and Co too low in energy beside many of their compounds, so one that has been made can seem unstable, most of all where that element is among its competing phases.", "r²SCAN can give a metal moments that are too large, or that the real one lacks, and can choose the wrong order."], "caution": "The crystal's structure or ground state is in some doubt; see the notes after the results.", "values": {"is_altermagnet": false, "largest_spin_moment_within_a_sphere_μB": 2.3}, "structure": {"cell": {"a": 13.378, "b": 2.697, "c": 4.688, "beta": 96.85}, "sites": [["Co", "2a", 0, 0, 0], ["Rh", "2d", 0, 0.5, 0.5], ["Rh", "4i", 0.1627, 0, 0.3875], ["Pt", "4i", 0.3392, 0, 0.1125]], "relaxed_in": "r²SCAN", "starting_structure": "a calculated one from the Alexandria database"}, "ground_state": {"method": "r²SCAN", "program": "dft", "energy_above_hull_meV_per_atom": 59, "magnetic_order": "antiferromagnetic", "kind_of_order_is_decided_in_this_method": false}, "notes_on_the_results": {"notes": ["In the calculated order, spins are parallel out to 5.40 Å, and opposed in half of the Co–Co pairs at 6.82 Å and in none at 7.15 Å. The real crystal's pattern can be another.", "It isn't an altermagnet, since a translation takes one spin's atoms to the other's, which makes the two spins' bands the same at every k-point. None of the orders that were searched is one.", "The remaining notes are on the crystal's structure and ground state.", "The magnetic order is undecided, since the lowest states are too close to rank with confidence."]}}